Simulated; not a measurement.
{"formula": "Sc4MgIn5", "space_group": "P4/mmm", "property": "optical response and colour of a metal", "method": {"name": "r²SCAN", "program": "dft", "known_error": "In our tests on 21 metals, its reflectance near 633 nm missed the measured one by 4 percentage points in the median, but by 19 to 28 in copper, TiN and AuAl₂, and in an earlier test by 38 in VN."}, "notes": ["The spectrum is that of independent particles, without local fields or spin–orbit coupling. The free electrons' damping isn't calculated, but taken as 0.1 eV. The transitions between bands are smeared by 0.1 eV, and their lifetimes, which would smooth peaks and dips, are left out.", "A reflectance is a flat surface's at normal incidence, and the colour is that of its mirror reflection in daylight. They and ε are means over polarisations. The film is free-standing and has that mean ε, and the sunlight is AM1.5G. The sphere is far smaller than the wavelength, and a value for a range is a mean over photon energy. The dip is the lowest clear local minimum from 390 to 750 nm, and its place is only rough.", "These are the figures of the magnetic order that is given, and can change much with that order. The plasma energy and colour can be far off if the moments are false.", "The lowest plasmon is taken as the first energy at which ε₁ rises through zero with an ε₂ under 2, or under 5 if that zero is sharp. The strongest peak of energy loss can lie far higher. Over 8 eV ε₁ often grazes zero, so the plasmon can be many eV wide, and another zero could have counted. Its energy hasn't been tested against measurement.", "The remaining notes are on the crystal's structure and ground state.", "r²SCAN can give a metal moments that are too large, or that the real one lacks, and can choose the wrong order."], "caution": "The crystal's structure or ground state is in some doubt; see the notes after the results.", "structure": {"cell": {"a": 3.199, "c": 21.822}, "sites": [["Sc", "2g", 0, 0, 0.2008], ["Sc", "2g", 0, 0, 0.4004], ["Mg", "1a", 0, 0, 0], ["In", "1d", 0.5, 0.5, 0.5], ["In", "2h", 0.5, 0.5, 0.1003], ["In", "2h", 0.5, 0.5, 0.3004]], "relaxed_in": "r²SCAN", "starting_structure": "a calculated one from the Alexandria database"}, "values": {"unscreened_plasma_energy_of_free_electrons_eV": 4.03, "least_unscreened_plasma_energy_over_polarisations_eV": 3.47, "polarisation_of_plasmon_and_onset": "across c", "lowest_plasmon_eV": 12.51, "interband_onset_eV": null, "reflectance_percent": {"450 nm": 57, "550 nm": 55, "633 nm": 52, "650 nm": 52}, "permittivity_at_633_nm": {"ε1": 3.8, "ε2": 21}, "dip_in_reflectance": {"wavelength_nm": 740, "reflectance_percent": 51}, "interband_ε2": {"0.5 eV": 54, "0.75 eV": 47, "1 eV": 25, "1.25 eV": 22, "1.5 eV": 19, "2 eV": 21, "3 eV": 16, "5 eV": 9.2}, "colour_CIELAB": {"L*": 79, "a*": -1, "b*": -3, "C*": 3}, "sunlight_absorbed_by_an_opaque_piece_percent": 42, "daylight_through_a_10_nm_film_percent": 20, "width_of_hyperbolic_range_eV": 0.0, "absorption_of_a_small_sphere_in_water_um2_per_um3": {"400 to 700 nm": 13, "700 to 1350 nm": 6.4}, "mean_interband_ε2_from_800_to_2500_nm": 32}, "ground_state": {"method": "r²SCAN", "program": "dft", "energy_above_hull_meV_per_atom": 51, "magnetic_order": "antiferromagnetic", "kind_of_order_is_decided_in_this_method": false}, "notes_on_the_results": {"notes": ["The free electrons' plasma energy is 4.03 eV (4.3 across c and 3.5 along c). The plasmon is given for light polarised across c, where the crystal conducts best. That polarisation's ε₁ first rises through zero at 1.43 eV, but with an ε₂ of 22 that is too damped to count as a plasmon. The lowest zero that is sharp, or has little loss, is the plasmon at 12.51 eV.", "For light polarised across c, the ε₂ of the transitions between bands is already over 1 at 0.3 eV, the lowest energy that is looked at, so no onset is given. A clear window, in which it stays under 1 just above the plasmon, is looked for only where the plasmon lies under 5 eV.", "At 633 nm, depending on the polarisation, it reflects 53% across c and 48% along c, a contrast of 5 points.", "The absorption of a small sphere of it in water has no strong, clear peak between 0.5 and 5 eV, but rises to 54 μm² per μm³ by 5 eV. The sphere's plasmon needs ε₁ near −3.5 and a small ε₂.", "From 2.32 eV to 2.48 eV, ε₁ is negative for one polarisation and positive for another, and that is the widest of several such stretches. But to count as hyperbolic it has to be larger in size than ε₂ in both, and no such range is 0.05 eV wide. Within that stretch it comes nearest at 2.37 eV, where ε is −0.93 + 25i across c and 0.68 + 17i along c.", "The remaining notes are on the crystal's structure and ground state.", "The magnetic order is undecided, since the lowest states are too close to rank with confidence."]}, "run_times": {"this_property": ["r²SCAN single point with independent-particle optics (10 atoms, 484 k-points, 242-point k-mesh for the optics, 146 bands, k·p interpolation between the k-points, spin-polarised): 91 s on 16 vCPUs (AMD EPYC)."]}}